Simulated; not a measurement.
{"formula": "Y2CuAuSn2", "space_group": "Pm", "property": "relaxed structure and formation energy", "method": {"name": "r²SCAN", "program": "our DFT code", "known_error": "On alloys and other crystals with few anions or none in our tests, it missed measured formation enthalpies by 0.05 eV per atom and volumes by 1.5% on average. Its competing phases and elements may have used any of our builds. Put on one zero, their energies agreed within 0.13 meV per atom in nine of ten, but about one magnetic run in fifty ended in another state."}, "notes": ["A learned potential took the relaxation's first steps, and DFT finished it. No distortion of lower symmetry was looked for, except any that an order of spins or orbitals brings, so the crystal may be unstable against one.", "The values with spin–orbit coupling rest on a further run, with no atom moved. All the others leave it out. In our tests on six compounds, our DFT code and VASP differed by 0.01 eV per atom on average in the coupling's effect on the formation energy.", "The hull is built from a list of measured and predicted phases of these elements, in the same method. Most of those were relaxed by a learned potential and then loosely by DFT, which in a few left the potential's cell as it was.", "In our tests the cohesive energies of 22 transition metals missed by 0.4 eV per atom on average, and a compound carries its elements' errors in proportion.", "The states at the Fermi level are averaged over about 0.1 eV.", "A label such as Y1 counts that element's sites, in the structure's order.", "The formation energy is relative to hcp Y (ferromagnetic in r²SCAN, unlike the real metal; the moments lower that metal by about 40 meV per Y atom), fcc Cu, fcc Au and grey Sn.", "Our list of phases has no other structure of this formula, so none was compared.", "r²SCAN puts grey tin, the reference for Sn, about 0.1 eV per atom too far below white tin, the metal (against the real difference in Mehl et al., arXiv:2010.07168). So a metal's formation energy can be about 0.1 eV too high for each Sn atom, as our fit to measured intermetallics also finds, with a wide scatter. That changes its energy above the hull only where elemental Sn is a competing phase."], "values": {"formation_energy_eV_per_atom": -0.813, "energy_above_hull_meV_per_atom": 9, "cohesive_energy_eV_per_atom": 4.49, "band_gap_eV": 0.0, "states_at_fermi_level_per_eV_per_atom": 0.09, "unenhanced_sommerfeld_coefficient_mJ_per_K2_per_mol_of_atoms": 0.22, "density_g_per_cm3": 7.87, "volume_Å3_per_atom": 23.76, "magnetic_order": "none", "formation_energy_with_spin_orbit_eV_per_atom": -0.827, "band_gap_with_spin_orbit_eV": 0.0, "states_at_fermi_level_with_spin_orbit_per_eV_per_atom": 0.1, "dimensions_of_bonding": 3, "is_polar": true, "nearest_neighbours_Å": {"Cu–Sn": 2.75, "Y–Cu": 2.8, "Au–Sn": 2.85}, "neighbours": {"Y1": "4 Cu (1 at 2.82 and 3 at 2.83 Å) and 6 Sn (1 at 3.22 and 5 at 3.24 Å)", "Y2, Y5 and Y8": "2 Cu at 2.81 to 2.83 Å, 2 Au at 2.88 to 2.90 Å and 6 Sn at 3.19 to 3.43 Å", "Y3, Y4 and Y6": "1 Cu at 2.80 to 2.81 Å, 3 Au at 2.87 to 2.89 Å and 6 Sn at 3.24 to 3.41 Å", "Y7": "3 Cu at 2.83 Å, 1 Au at 2.87 Å and 6 Sn at 3.22 to 3.34 Å", "Cu1, Cu2, Cu3 and Cu4": "4 Sn at 2.75 to 2.85 Å and 4 Y at 2.80 to 2.83 Å", "Au1, Au2, Au3 and Au4": "4 Sn at 2.85 to 2.93 Å and 4 Y at 2.87 to 2.90 Å", "Sn1": "1 Cu at 2.82 Å, 3 Au (2 at 2.87 and 1 at 2.88 Å) and 6 Y (1 at 3.24, 2 at 3.26 and 3 at 3.38 Å)", "Sn2 and Sn8": "3 Cu at 2.83 to 2.85 Å, 1 Au at 2.93 Å and 6 Y at 3.22 to 3.30 Å", "Sn3, Sn4 and Sn6": "2 Cu at 2.75 to 2.82 Å, 2 Au at 2.87 to 2.89 Å and 6 Y at 3.19 to 3.43 Å", "Sn5": "3 Cu (1 at 2.76 and 2 at 2.83 Å), 1 Au at 2.90 Å and 6 Y at 3.21 to 3.34 Å", "Sn7": "4 Au (1 at 2.85, 2 at 2.86 and 1 at 2.88 Å) and 6 Y (2 at 3.33, 2 at 3.34 and 2 at 3.35 Å)"}, "lowest_mixture_of_other_formulas": [{"formula": "YAuSn", "space_group": "F-43m", "share_of_atoms": 0.5, "formation_energy_eV_per_atom": -0.963, "structure_is_by_analogy": true}, {"formula": "YCuSn", "space_group": "F-43m", "share_of_atoms": 0.5, "formation_energy_eV_per_atom": -0.681, "structure_is_from": "our own calculations"}], "energy_above_that_mixture_meV_per_atom": 9}, "structure": {"cell": {"a": 8.069, "b": 4.651, "c": 15.425, "beta": 99.89}, "sites": [["Y", "1a", 0, 0, 0], ["Y", "1a", 0.2437, 0, 0.7508], ["Y", "1a", 0.4926, 0, 0.5022], ["Y", "1a", 0.7469, 0, 0.2444], ["Y", "1b", 0.0038, 0.5, 0.5031], ["Y", "1b", 0.2458, 0.5, 0.2445], ["Y", "1b", 0.5001, 0.5, 0.0029], ["Y", "1b", 0.7564, 0.5, 0.7543], ["Cu", "1a", 0.1847, 0, 0.5647], ["Cu", "1a", 0.687, 0, 0.0598], ["Cu", "1a", 0.9375, 0, 0.8147], ["Cu", "1b", 0.185, 0.5, 0.0598], ["Au", "1a", 0.4351, 0, 0.3119], ["Au", "1b", 0.4374, 0.5, 0.814], ["Au", "1b", 0.6865, 0.5, 0.5647], ["Au", "1b", 0.9357, 0.5, 0.3123], ["Sn", "1a", 0.1237, 0, 0.3792], ["Sn", "1a", 0.3714, 0, 0.1193], ["Sn", "1a", 0.6329, 0, 0.8787], ["Sn", "1a", 0.8815, 0, 0.6298], ["Sn", "1b", 0.1191, 0.5, 0.8779], ["Sn", "1b", 0.3661, 0.5, 0.625], ["Sn", "1b", 0.6233, 0.5, 0.3751], ["Sn", "1b", 0.8727, 0.5, 0.1193]], "relaxed_in": "r²SCAN", "before_relaxation": {"source": "a calculated one from the Open Quantum Materials Database", "space_group": "Pm", "cell": {"a": 8.116, "b": 4.676, "c": 15.515, "beta": 99.87}, "sites": [["Y", "1a", 0, 0, 0], ["Y", "1a", 0.2437, 0, 0.7508], ["Y", "1a", 0.4935, 0, 0.5022], ["Y", "1a", 0.7475, 0, 0.2442], ["Y", "1b", 0.0048, 0.5, 0.5032], ["Y", "1b", 0.2463, 0.5, 0.2442], ["Y", "1b", 0.5001, 0.5, 0.0028], ["Y", "1b", 0.7567, 0.5, 0.7546], ["Cu", "1a", 0.1856, 0, 0.5647], ["Cu", "1a", 0.6871, 0, 0.0598], ["Cu", "1a", 0.9379, 0, 0.8148], ["Cu", "1b", 0.1848, 0.5, 0.0596], ["Au", "1a", 0.4356, 0, 0.3116], ["Au", "1b", 0.4372, 0.5, 0.8141], ["Au", "1b", 0.6876, 0.5, 0.5649], ["Au", "1b", 0.9367, 0.5, 0.3122], ["Sn", "1a", 0.1246, 0, 0.3794], ["Sn", "1a", 0.3714, 0, 0.1189], ["Sn", "1a", 0.6335, 0, 0.8789], ["Sn", "1a", 0.8826, 0, 0.63], ["Sn", "1b", 0.1186, 0.5, 0.8779], ["Sn", "1b", 0.3665, 0.5, 0.6249], ["Sn", "1b", 0.6241, 0.5, 0.375], ["Sn", "1b", 0.8727, 0.5, 0.1189]]}}, "notes_on_the_results": {"notes": ["The YAuSn in the mixture lies 51 meV per atom below a measured form, which is in space group P6_3mc (COD 1510305).", "No lower state came from starting with parallel spins.", "It has no gap, as the valence and conduction bands overlap, by at least 0.27 eV.", "With spin–orbit coupling it has no gap, as the valence and conduction bands overlap by at least 0.37 eV. Without it there is none, as they overlap by at least 0.27 eV. The two overlaps come from different k-points, so a change in them needn't all be the coupling's."]}, "run_times": {"relaxation_and_ground_state": ["The learned potential PET-MAD, first guess at the structure, which DFT may not use (24 atoms): 11 s on 4 vCPUs (AMD EPYC).", "Our DFT code, r²SCAN single point, 5 runs (24 atoms): from 33 s (18 k-points, spin-polarised) to 59 s (162 k-points) on 16 vCPUs (Intel Xeon), summing to 3.4 min.", "Our DFT code, r²SCAN relaxation (24 atoms, 64 k-points, 4 steps): 60 s on 16 vCPUs (Intel Xeon).", "Our DFT code, r²SCAN single point with band energies, 2 runs (24 atoms, 84 k-points): 89 s (bands at 21 k-points) and 2.9 min (bands at 128 k-points) on 16 vCPUs (Intel Xeon).", "Our DFT code, r²SCAN single point with density of states (24 atoms, 40 k-points, 320-point k-mesh for the density of states): 78 s on 16 vCPUs (Intel Xeon).", "Our DFT code, r²SCAN+SOC single point with density of states (24 atoms, 40 k-points, 320-point k-mesh for the density of states): 4.6 min on 16 vCPUs (Intel Xeon).", "Our DFT code, r²SCAN+SOC single point with band energies (24 atoms, 40 k-points, bands at 14 k-points): 2.4 min on 16 vCPUs (Intel Xeon).", "Together these used 4.5 vCPU-hours."]}}